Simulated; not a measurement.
{"formula": "Y2Ni2Pt5Zn", "space_group": "P4/mbm", "property": "orbital make-up of the electronic states", "method": {"name": "r²SCAN, with Löwdin's projections of the states", "program": "our DFT code", "known_error": "In our tests on 61 crystals, our DFT code and VASP agreed within 0.05 eV on a centre and 1 point on a share nine times in ten, but another choice of orbitals often changes a share by 10 to 60% of itself, and typically moves a centre by 0.1 eV, or by 0.3 for an early metal's d and 0.7 for a metal's p."}, "notes": ["Our DFT code projects the states on free atoms' orbitals, made orthogonal by Löwdin's method, and our own script averages over energy, so counts and shares are approximate.", "A shell's centre is the mean energy of the middle 80% of its filled states, over all its element's atoms, and its marks are the means around their 10% and 90% points. Its count includes its share of the bonds, so a formally empty shell has one too.", "In our tests against measurement (in arXiv:1505.05245 and arXiv:2007.11150), r²SCAN put the d states of Zn and Cd 1.6 to 3.2 eV too high.", "Energies are from the Fermi level, and states are counted down to −12 eV, or −17 for Y 4d and Zn 3d. A shell may have gaps between its marks, so its centre is a mean and needn't be a level. Weight in a distant band can pull a mark far out, and the centre too.", "Densities of states are of both spins, and are converged to about 5%, except beside narrow peaks and in dips. Those at the Fermi level are averaged over about 0.1 eV, so beside a steep edge they take in its tail.", "The rest of the states lies in shells that aren't named, such as most elements' outer s, or in no orbital, as between the atoms. Most metals' empty p shells aren't projected on, so their neighbours' counts and shares take in part of that weight.", "The d shell of Y is wide enough to take in part of the neighbours' states, so its weight in the filled states and at the Fermi level can be too high.", "These states are calculated without spin–orbit coupling, which would split Pt 5d."], "caution": "The crystal's structure or ground state is in some doubt; see the notes after the results.", "structure": {"cell": {"a": 9.136, "c": 3.901}, "sites": [["Y", "4g", 0.1751, 0.6751, 0], ["Ni", "4g", 0.3767, 0.8767, 0], ["Pt", "2c", 0, 0.5, 0.5], ["Pt", "8j", 0.0679, 0.2047, 0.5], ["Zn", "2a", 0, 0, 0]], "relaxed_in": "r²SCAN", "starting_structure": "a calculated one from the Alexandria database"}, "values": {"filled_shells": {"Y 4d": {"electrons_per_atom": 2.1, "centre_eV": -3.31, "lower_mark_eV": -5.9, "upper_mark_eV": -0.8}, "Ni 3d": {"electrons_per_atom": 8.9, "centre_eV": -1.71, "lower_mark_eV": -4.0, "upper_mark_eV": -0.6}, "Pt 5d": {"electrons_per_atom": 9.1, "centre_eV": -3.42, "lower_mark_eV": -5.3, "upper_mark_eV": -1.2}, "Zn 3d": {"electrons_per_atom": 10.0, "centre_eV": -7.14, "lower_mark_eV": -7.3, "upper_mark_eV": -6.5}}, "states_at_the_fermi_level_per_eV_per_atom": 0.56, "mean_states_per_eV_per_atom_in_ranges_from_the_fermi_level": {"−1.5 to 0 eV": 1.22, "−0.3 to 0 eV": 0.74, "0 to 0.3 eV": 0.53, "0 to 1.5 eV": 0.39}, "shares_at_the_fermi_level_percent": {"Pt 5d": 36, "Ni 3d": 32, "Y 4d": 10, "the rest": 21}, "states_at_the_fermi_level_per_eV_per_atom_of_its_element": {"Y 4d": 0.29, "Ni 3d": 0.89, "Pt 5d": 0.4, "Zn 3d": 0.01}}, "ground_state": {"method": "r²SCAN", "program": "our DFT code", "energy_above_hull_meV_per_atom": 37, "magnetic_order": "ferromagnetic"}, "notes_on_the_results": {"notes": ["Within 1.5 eV of the Fermi level the density of states, per eV and atom and averaged over about 0.1 eV, is highest (1.76) at −1.05 eV. It stays above half of that from −1.93 to −0.63 eV, which reaches beyond those 1.5 eV. Within 1.5 eV of the Fermi level it is lowest (0.20) at +0.55 eV.", "The remaining notes are on the crystal's structure and ground state.", "DFT often gives a metal weak moments that the real one lacks, so this one's may not be real."]}, "run_times": {"this_property": ["Our DFT code, r²SCAN single point with density of states (20 atoms, 144 k-points, 1,088-point k-mesh for the density of states, spin-polarised): 2.9 min on 16 vCPUs (Intel Xeon)."]}}